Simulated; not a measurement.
{"formula": "Na3Cd2SbO6", "space_group": "C2/m", "property": "lattice thermal conductivity", "of": {"temperature_K": 300}, "method": {"name": "the phonons' Boltzmann equation with three-phonon, four-phonon and isotope scattering, and wave-like tunnelling between branches, on forces from r²SCAN", "program": "The DFT code, phono3py 4.13 and FourPhonon 1.3, with our own scripts for the force constants", "known_error": "In our test of r²SCAN near 300 K on 44 crystals that are bonded in three dimensions, it lay typically 13% above single crystals' measured values and 50% above polycrystals', and one in ten was off by a factor of 2."}, "notes": ["The crystal is taken as perfectly ordered, and any mixing of its elements on one kind of site, as in a solid solution, would usually lower the conductivity, and greatly if their masses differ widely.", "The conductivity is a mean over directions, for the perfect lattice as it is at 0 K, whether or not that survives to this temperature.", "The force constants were fitted to the forces in 118 randomly displaced supercells, with Born charges found by perturbation theory with r²SCAN.", "The strongest bonds set the cubic forces' share, which says little of a loosely held atom.", "The carriers' medians are weighted by the heat that each mode carries, and that of the free path needn't be the product of the other two. These medians follow whichever modes still carry the heat, so more scattering can raise them.", "Branches are counted from the lowest at each wavevector.", "The phonons' mesh has 810 wavevectors, and a listed mode's share of the heat is that of all its equivalent wavevectors together. The modes nearest Γ also stand for the longer waves that the mesh misses, so their shares, and those of the lowest frequencies, depend on the mesh.", "Tunnelling between branches is in the conductivity, and is left out of the shares of the heat and of the medians.", "An element's sites are numbered in the order in which the structure lists them.", "Wavevectors q are in the reciprocal axes of the conventional cell.", "The values leave out spin–orbit coupling.", "The remaining notes are on the crystal's structure and ground state.", "The gap of an oxide of Zn, Cd, In or tetravalent Sn in r²SCAN is often half the real one."], "values": {"conductivity_W_per_m_K": 4.5, "conductivity_by_axis_W_per_m_K": {"a": 5.2, "b": 5.0, "c": 3.4}, "principal_conductivities_W_per_m_K": [3.2, 5.0, 5.2], "isotopically_pure_conductivity_W_per_m_K": 4.5, "conductivity_in_100_nm_grains_W_per_m_K": 2.9, "conductivity_by_axis_within_one_100_nm_grain_W_per_m_K": {"a": 3.4, "b": 3.3, "c": 2.2}, "frequency_below_which_heat_is_carried_in_100_nm_grains_cm-1": {"50%": 71, "90%": 187}, "percent_of_heat_by_the_lowest_three_branches_in_100_nm_grains": 65, "lattice_thermal_diffusivity_mm2_per_s": 1.6, "isochoric_heat_capacity_MJ_per_m3_K": 2.73, "heat_carriers": {"median_free_path_nm": 41, "median_speed_km_per_s": 3.1, "median_lifetime_ps": 12, "percent_of_heat_capacity_that_carries_half_the_heat": 0.43}, "frequency_below_which_heat_is_carried_cm-1": {"50%": 53, "90%": 144}, "percent_of_heat_by_frequency_cm-1": {"0 to 25": 7, "25 to 50": 42, "50 to 75": 20, "75 to 100": 11, "100 to 125": 7, "125 to 150": 6, "150 to 175": 1, "175 to 200": 2, "200 to 225": 1, "over 225": 5}, "percent_of_heat_by_branch": {"1": 14, "2": 35, "3": 27, "4": 3, "5": 4, "6": 2, "7 to 36": 13}, "modes_that_carry_the_most_heat": [{"branch": 3, "at": "q = (1/9, 0, 0)", "equivalent_wavevectors": 2, "frequency_cm-1": 40, "speed_km_per_s": 5.8, "lifetime_ps": 56, "percent_of_heat": 5.5}, {"branch": 3, "at": "q = (0, 1/5, 0)", "equivalent_wavevectors": 2, "frequency_cm-1": 41, "speed_km_per_s": 5.9, "lifetime_ps": 39, "percent_of_heat": 4.2}, {"branch": 2, "at": "q = (0, 1/5, 0)", "equivalent_wavevectors": 2, "frequency_cm-1": 23, "speed_km_per_s": 3.3, "lifetime_ps": 120, "percent_of_heat": 3.9}, {"branch": 2, "at": "q = (1/9, 1/5, 0)", "equivalent_wavevectors": 4, "frequency_cm-1": 32, "speed_km_per_s": 3.2, "lifetime_ps": 67, "percent_of_heat": 3.6}, {"branch": 3, "at": "q = (0, 0, 1/9)", "equivalent_wavevectors": 2, "frequency_cm-1": 34, "speed_km_per_s": 4.8, "lifetime_ps": 49, "percent_of_heat": 3.3}, {"branch": 2, "at": "q = (0, 1/5, 1/9)", "equivalent_wavevectors": 4, "frequency_cm-1": 33, "speed_km_per_s": 3.3, "lifetime_ps": 54, "percent_of_heat": 3.0}, {"branch": 3, "at": "q = (1/9, 1/5, 0)", "equivalent_wavevectors": 4, "frequency_cm-1": 56, "speed_km_per_s": 5.7, "lifetime_ps": 15, "percent_of_heat": 2.5}, {"branch": 1, "at": "q = (1/9, 0, −1/9)", "equivalent_wavevectors": 2, "frequency_cm-1": 25, "speed_km_per_s": 3.2, "lifetime_ps": 73, "percent_of_heat": 2.2}], "heat_capacity_weighted_anharmonic_linewidth_percent_of_frequency": 3.4, "cubic_forces_at_classical_thermal_displacements_percent_of_harmonic": 18, "four_phonon_percent_of_heat_carrying_phonons_scattering": 14, "tunnelling_percent_of_conductivity": 7}, "structure": {"cell": {"a": 5.693, "b": 9.811, "c": 5.739, "beta": 109.93}, "sites": [["Na", "2a", 0, 0, 0], ["Na", "4g", 0, 0.3312, 0], ["Cd", "4h", 0, 0.1667, 0.5], ["Sb", "2d", 0, 0.5, 0.5], ["O", "4i", 0.2793, 0, 0.7095], ["O", "8j", 0.2183, 0.3532, 0.7171]], "relaxed_in": "r²SCAN", "starting_structure": "a calculated one, made by putting other elements into a structure from the Materials Project or the Crystallography Open Database and relaxing it with the learned potential PET-OMat"}, "ground_state": {"method": "r²SCAN", "program": "dft", "energy_above_hull_meV_per_atom": 0, "magnetic_order": "none"}, "notes_on_the_results": {"notes": ["The direction of the lowest principal value lies 2° from the normal to a and b.", "The conductivity would be 25% higher without four-phonon scattering, and unchanged in the relaxation-time approximation.", "Our own correction for the longest sound waves, which phono3py's mesh samples poorly, gives 15% of the conductivity.", "The grains' walls are taken to scatter every phonon. The conductivity in grains includes 0.33 W/(m K) of tunnelling, which was calculated again with the walls' scattering added to the modes' widths. The values by axis within one grain include tunnelling.", "Tunnelling isn't calculated again for the mean values without four-phonon scattering and with one isotope of each element, but is held at 0.33 W/(m K).", "By the fitted force constants, the lowest optical mode at Γ is 91 cm⁻¹, with 62% of its kinetic energy on Na (59% on Na1), 18% on Sb and 15% on Cd; and the lowest mode of the waves that double the cell, at q = (0, 0, 1/2), is 56 cm⁻¹, moving the atoms mostly along b, with 55% of its kinetic energy on Cd, 27% on Sb and 17% on O (11% on O2). A mode can be low because its atoms are heavy, so these shares needn't show which atom is held most loosely.", "A separate calculation of its harmonic spectrum, by frozen waves, found no imaginary mode at its own wavevectors."]}, "run_times": {"this_property": ["Drawing of randomly displaced supercells: 2 s on 4 vCPUs (Intel Xeon).", "r²SCAN single point, 70 runs: from 11 s (36 atoms, 6 k-points) to 35 s (48 atoms, 9 k-points) on 4 vCPUs (Intel Xeon), summing to 27 min.", "r²SCAN single point, 52 runs: from 5 s (60 atoms, 6 k-points) to 20 s (60 atoms, 9 k-points) on 16 vCPUs, summing to 7.5 min.", "r²SCAN DFPT permittivity and Born charges with their ground state (12 atoms, 96 k-points, further k-points of its own for the field's response): 27 s on 16 vCPUs (AMD EPYC).", "phono3py and FourPhonon, phonon Boltzmann transport with three-phonon scattering and randomly sampled four-phonon processes, after a fit of force constants to given forces (12 atoms, 810 three-phonon q-points): 7.1 min on 16 vCPUs (AMD EPYC).", "Together these used 5.8 vCPU-hours."]}}